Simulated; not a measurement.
{"material": "AuGa₂ on BP(110)", "family": "semiconductors under one contact", "design": {"semiconductor": "BP", "face": "(110)", "contact": "AuGa2"}, "name": "AuGa₂ on BP(110)", "semiconductor": "BP", "semiconductor_face": "(110)", "contact": "AuGa2", "contact_structure": "fluorite type", "contact_space_group": "Fm-3m", "spin": "none, so any magnetic order is left out", "terminating_element": null, "segregated_element": null, "method": "Periodic cells of alternating semiconductor and contact, each with two interfaces and its own orientation of the contact, which takes the strain. The learned potential PET-MAD chose each cell's endings and arrangement. Our DFT code then relaxed all but the semiconductor's middle in r²SCAN (PAW, 480 eV). A barrier joins r²SCAN's Fermi level to the bulk's HSE06 band edges through the electrostatic potential in that middle, with spin–orbit coupling in the valence edge. It and the interface energy are means of the cell's two interfaces. The interface energy is against the bulk semiconductor and the strained contact, whose strain energy is the learned potential's, at the chemical potentials given, which are in the middle of any range that is left free, and against the pure element for any added atoms. That with no reservoir has each cell at the potentials that favour it least, of those that the two crystals allow. A relaxation has settled once its forces are under 0.12 eV/Å and the next step promises under 0.03 eV, or once they are under 0.35 eV/Å and two steps have gained under 0.03 eV.", "check_against_measurements": {"summary": "The calculated electron barriers were compared with 84 published values, for cleanly laid metals and a few silicides on 16 semiconductors, and their difference between two semiconductors under one contact was 0.42 eV off (root mean square), or 0.38 eV without two partly finished cases. Diamond, SiC, GaN and ZnO were then set aside, as their barriers had been 0.6 to 1.2 eV off in separate checks of changing the contact, and on the other eleven it was 0.30 eV off, against 0.58 eV for predicting none, with barriers that were 0.16 eV too low on average, and nearly 0.4 eV on ZnS, ZnTe and CdTe. The difference between two contacts on one III–V crystal was worse than predicting none, and so was that between two nitrides or other such compounds on Si or Ge. On Ge, counting a later comparison, six of the seven contacts that were calculated under 0.35 eV measure 0.49 to 0.60. The ordered alloys, InAs, GaSb, AlSb, AlP, BP, BAs, BeTe, CdSe, the polar faces of CdS, compound contacts on any of these but Si and Ge, hole barriers, interface energies and the effect of changing the face are unchecked.", "properties": {"electron barrier": {"bar": "missed, with an error in a change of 0.42 eV, against a bar of 0.40 and 1.50 for predicting no change, once two partly finished cases are counted", "least_change_taken_as_resolved": "0.45 eV"}}, "failed": {"a barrier's change between two contacts on one III–V crystal": "an error in a change of 0.22 eV, against a bar of 0.40 and 0.17 for predicting no change", "a barrier's change between two nitrides or other such compounds on Si or Ge": "an error in a change of 0.36 eV, against a bar of 0.40 and 0.26 for predicting no change"}}, "notes": ["every interface is clean and at 0 K; the search lets the outer 3 to 4 Å of each crystal mix, which for a reactive metal can take up most or all of the contact, as that may be only 11 Å thick", "the search is short and can miss the lowest arrangement, and the barriers have no image lowering or band bending", "the k-mesh is shifted to leave out the zone's centre, so states at a band's very edge aren't sampled; a negative barrier means that the Fermi level lies in the band, and its size is rough", "VASP supplied the band edges' small steps from the k-mesh to the true extrema, and the spin–orbit shift"], "caution": "Some of these results are doubtful; see the notes after them.", "electron_barrier_eV": 1.49, "hole_barrier_eV": 0.46, "hse06_band_gap_eV": 1.95, "interface_energy_J_per_m2": 1.44, "interface_energy_with_no_reservoir_J_per_m2": 1.6, "values_are": "means over the cells", "cells_without_a_result": 0, "barrier_standard_error_eV": 0.1, "barrier_standard_error_is": "from the 0.14 eV by which such a contact's cells usually scatter", "chemical_potentials_against_the_elements_eV": {"B": -0.48, "P": -0.48, "Au": -0.34, "Ga": -0.17}, "cells": [{"contact_face": "(100)", "contact_strains_percent": [5.1, -0.9], "area_angstrom2": 58.1, "formula": "Au12B45Ga29P48", "electron_barrier_eV": 1.49, "hole_barrier_eV": 0.46, "interface_energy_J_per_m2": 1.47, "rough_electron_barriers_at_the_semiconductors_upper_and_lower_faces_from_the_field_in_its_middle_eV": [1.43, 1.54], "k_mesh": [4, 4, 1], "largest_force_eV_per_angstrom": 0.091, "relaxation_settled": true, "thickest_mixed_layer_angstrom": 0.0, "contact_atoms": 41, "contact_atoms_over_3.6_angstrom_from_the_semiconductors": 27, "structure_from_the_learned_potential": {"lattice_angstrom": [[-6.409, 0.0, 0.0], [-3.205, -9.064, 0.0], [3.264, 4.086, 32.518]], "species": ["Ga", "Ga", "Ga", "Ga", "Ga", "Ga", "Au", "Au", "Au", "Ga", "Ga", "Ga", "Ga", "Ga", "P", "P", "P", "B", "B", "B", "P", "P", "B", "B", "P", "B", "B", "P", "P", "B", "P", "B", "P", "B", "P", "B", "P", "B", "P", "B", "P", "B", "P", "B", "P", "B", "P", "B", "P", "B", "P", "B", "P", "B", "P", "B", "P", "B", "P", "B", "P", "B", "P", "B", "P", "B", "P", "B", "P", "B", "P", "B", "P", "B", "P", "B", "P", "B", "P", "B", "P", "B", "P", "B", "P", "B", "P", "B", "P", "B", "P", "B", "P", "P", "P", "B", "B", "P", "P", "B", "B", "B", "P", "P", "B", "P", "P", "Ga", "Ga", "Ga", "Ga", "Ga", "Ga", "Au", "Au", "Au", "Ga", "Ga", "Ga", "Ga", "Ga", "Ga", "Au", "Au", "Au", "Ga", "Ga", "Ga", "Ga", "Ga", "Ga", "Au", "Au", "Au"], "cartesian_positions_angstrom": [[-8.197, -8.511, -13.257], [-4.719, -5.316, -13.191], [-1.601, -2.213, -13.088], [-4.749, -8.407, -13.254], [-1.879, -5.123, -12.894], [-4.827, -2.357, -12.787], [-6.493, -6.895, -12.219], [-6.497, -0.598, -11.447], [-3.728, -4.129, -11.06], [-6.227, -4.709, -10.814], [-1.469, -2.936, -10.687], [-8.016, -7.972, -10.499], [-5.102, -8.201, -10.295], [-4.673, -2.475, -9.314], [-3.047, -0.857, -8.93], [-3.229, -5.65, -8.916], [-6.486, -1.09, -8.92], [-8.041, -6.778, -8.776], [-1.628, -2.149, -8.754], [-4.796, -6.789, -8.749], [-6.409, -5.737, -8.739], [-1.624, -3.379, -7.246], [-3.195, -4.558, -7.241], [-9.597, -9.046, -7.234], [-8.023, -7.91, -7.209], [-6.427, -4.525, -7.209], [-6.406, -9.015, -7.201], [-4.783, -7.904, -7.183], [-4.793, -3.469, -7.185], [-8.013, -6.799, -5.593], [-6.407, -1.143, -5.638], [-4.796, -6.782, -5.589], [-3.206, -1.126, -5.625], [-4.8, -2.269, -5.624], [-6.417, -5.66, -5.602], [-1.609, -2.269, -5.617], [-3.19, -5.663, -5.614], [-6.409, -4.532, -4.006], [-8.012, -7.931, -4.006], [-3.205, -4.532, -4.006], [-4.807, -7.931, -4.006], [-3.205, 0.0, -4.006], [-4.807, -3.399, -4.006], [0.0, 0.0, -4.006], [-1.602, -3.399, -4.006], [-4.807, -2.266, -2.403], [-6.409, -5.665, -2.403], [-1.602, -2.266, -2.403], [-3.205, -5.665, -2.403], [-4.807, -6.798, -2.403], [-3.205, -1.133, -2.403], [-8.012, -6.798, -2.403], [-6.409, -1.133, -2.403], [-3.205, 0.0, -0.801], [-4.807, -3.399, -0.801], [0.0, 0.0, -0.801], [-1.602, -3.399, -0.801], [-3.205, -4.532, -0.801], [-4.807, -7.931, -0.801], [-6.409, -4.532, -0.801], [-8.012, -7.931, -0.801], [-4.807, -6.798, 0.801], [-3.205, -1.133, 0.801], [-8.012, -6.798, 0.801], [-6.409, -1.133, 0.801], [-1.602, -2.266, 0.801], [-3.205, -5.665, 0.801], [-4.807, -2.266, 0.801], [-6.409, -5.665, 0.801], [-3.205, -4.532, 2.403], [-4.807, -7.931, 2.403], [-6.409, -4.532, 2.403], [-8.012, -7.931, 2.403], [0.0, 0.0, 2.403], [-1.602, -3.399, 2.403], [-3.205, 0.0, 2.403], [-4.807, -3.399, 2.403], [-1.602, -2.266, 4.006], [-3.205, -5.665, 4.006], [-4.807, -2.266, 4.006], [-6.409, -5.665, 4.006], [-8.012, -6.798, 4.006], [-6.409, -1.133, 4.006], [-4.807, -6.798, 4.006], [-3.205, -1.133, 4.006], [-0.002, 0.003, 5.586], [-1.602, -3.403, 5.648], [-3.207, 0.01, 5.567], [-4.811, -3.402, 5.649], [-6.411, -4.534, 5.621], [-8.018, -7.935, 5.588], [-3.207, -4.531, 5.649], [-4.805, -7.935, 5.588], [-3.209, -1.117, 7.154], [-6.414, -5.704, 7.19], [-8.019, -6.819, 7.188], [-4.809, -6.819, 7.188], [-6.414, -1.099, 7.201], [-3.21, -5.706, 7.248], [-1.605, -2.237, 7.241], [-4.814, -2.237, 7.242], [-6.416, -9.029, 8.664], [-4.816, -7.972, 8.774], [-8.014, -7.97, 8.777], [-3.21, -9.044, 8.793], [-4.805, -2.953, 9.118], [-1.618, -2.953, 9.116], [-6.418, -4.707, 9.337], [-3.214, -4.681, 9.456], [-3.213, -1.354, 10.255], [-6.42, -1.456, 10.324], [-7.685, -6.687, 10.722], [-5.132, -6.697, 10.725], [-3.205, -5.582, 11.871], [-6.409, -8.611, 12.156], [-6.378, -2.657, 12.511], [-1.649, -4.274, 13.458], [-4.716, -4.265, 13.494], [-1.709, -1.106, 13.477], [-4.654, -1.116, 13.526], [-8.12, -7.152, 13.497], [-4.686, -7.156, 13.508], [-3.193, -8.78, 14.962], [-6.396, -5.793, 14.971], [-3.16, -2.72, 15.027], [-4.831, -7.317, 16.498], [-4.734, -4.325, 16.4], [-1.614, -4.315, 16.405], [-1.588, -1.182, 16.475], [-4.754, -1.178, 16.49], [-7.971, -7.314, 16.473], [-6.398, -8.762, 18.041], [-3.208, -5.884, 17.961], [-6.336, -2.76, 17.805]]}, "structure_relaxed_in_r2scan": {"lattice_angstrom": [[-6.409, 0.0, 0.0], [-3.205, -9.064, 0.0], [3.147, 4.22, 32.49]], "species": ["Ga", "Ga", "Ga", "Ga", "Ga", "Ga", "Au", "Au", "Au", "Ga", "Ga", "Ga", "Ga", "Ga", "P", "P", "P", "B", "B", "B", "P", "P", "B", "B", "P", "B", "B", "P", "P", "B", "P", "B", "P", "B", "P", "B", "P", "B", "P", "B", "P", "B", "P", "B", "P", "B", "P", "B", "P", "B", "P", "B", "P", "B", "P", "B", "P", "B", "P", "B", "P", "B", "P", "B", "P", "B", "P", "B", "P", "B", "P", "B", "P", "B", "P", "B", "P", "B", "P", "B", "P", "B", "P", "B", "P", "B", "P", "B", "P", "B", "P", "B", "P", "P", "P", "B", "B", "P", "P", "B", "B", "B", "P", "P", "B", "P", "P", "Ga", "Ga", "Ga", "Ga", "Ga", "Ga", "Au", "Au", "Au", "Ga", "Ga", "Ga", "Ga", "Ga", "Ga", "Au", "Au", "Au", "Ga", "Ga", "Ga", "Ga", "Ga", "Ga", "Au", "Au", "Au"], "cartesian_positions_angstrom": [[-8.13, -8.6, -13.214], [-4.667, -5.358, -13.212], [-1.498, -2.262, -13.093], [-4.755, -8.432, -13.242], [-1.864, -5.05, -12.801], [-4.823, -2.392, -12.826], [-6.499, -6.862, -12.236], [-6.519, -0.59, -11.453], [-3.78, -4.095, -11.066], [-6.239, -4.683, -10.814], [-1.537, -2.926, -10.68], [-8.028, -7.966, -10.5], [-5.112, -8.215, -10.291], [-4.692, -2.419, -9.294], [-3.053, -0.882, -8.924], [-3.249, -5.661, -8.899], [-6.488, -1.058, -8.914], [-8.059, -6.782, -8.777], [-1.615, -2.152, -8.758], [-4.814, -6.796, -8.764], [-6.43, -5.736, -8.74], [-1.621, -3.378, -7.24], [-3.197, -4.558, -7.242], [-9.598, -9.042, -7.226], [-8.027, -7.911, -7.197], [-6.435, -4.534, -7.204], [-6.409, -9.011, -7.204], [-4.788, -7.904, -7.177], [-4.798, -3.471, -7.191], [-8.015, -6.798, -5.592], [-6.409, -1.144, -5.635], [-4.801, -6.781, -5.589], [-3.208, -1.124, -5.628], [-4.803, -2.268, -5.628], [-6.42, -5.662, -5.598], [-1.612, -2.27, -5.618], [-3.194, -5.667, -5.611], [-6.409, -4.532, -4.006], [-8.012, -7.931, -4.006], [-3.205, -4.532, -4.006], [-4.807, -7.931, -4.006], [-3.205, 0.0, -4.006], [-4.807, -3.399, -4.006], [0.0, 0.0, -4.006], [-1.602, -3.399, -4.006], [-4.807, -2.266, -2.403], [-6.409, -5.665, -2.403], [-1.602, -2.266, -2.403], [-3.205, -5.665, -2.403], [-4.807, -6.798, -2.403], [-3.205, -1.133, -2.403], [-8.012, -6.798, -2.403], [-6.409, -1.133, -2.403], [-3.205, 0.0, -0.801], [-4.807, -3.399, -0.801], [0.0, 0.0, -0.801], [-1.602, -3.399, -0.801], [-3.205, -4.532, -0.801], [-4.807, -7.931, -0.801], [-6.409, -4.532, -0.801], [-8.012, -7.931, -0.801], [-4.807, -6.798, 0.801], [-3.205, -1.133, 0.801], [-8.012, -6.798, 0.801], [-6.409, -1.133, 0.801], [-1.602, -2.266, 0.801], [-3.205, -5.665, 0.801], [-4.807, -2.266, 0.801], [-6.409, -5.665, 0.801], [-3.205, -4.532, 2.403], [-4.807, -7.931, 2.403], [-6.409, -4.532, 2.403], [-8.012, -7.931, 2.403], [0.0, 0.0, 2.403], [-1.602, -3.399, 2.403], [-3.205, 0.0, 2.403], [-4.807, -3.399, 2.403], [-1.602, -2.266, 4.006], [-3.205, -5.665, 4.006], [-4.807, -2.266, 4.006], [-6.409, -5.665, 4.006], [-8.012, -6.798, 4.006], [-6.409, -1.133, 4.006], [-4.807, -6.798, 4.006], [-3.205, -1.133, 4.006], [0.001, 0.004, 5.587], [-1.598, -3.403, 5.65], [-3.203, 0.008, 5.57], [-4.808, -3.403, 5.651], [-6.408, -4.535, 5.626], [-8.014, -7.936, 5.588], [-3.203, -4.532, 5.647], [-4.803, -7.935, 5.588], [-3.2, -1.126, 7.15], [-6.408, -5.701, 7.206], [-8.013, -6.824, 7.191], [-4.801, -6.822, 7.19], [-6.406, -1.105, 7.192], [-3.202, -5.698, 7.247], [-1.593, -2.243, 7.242], [-4.808, -2.239, 7.242], [-6.403, -9.045, 8.676], [-4.804, -7.972, 8.772], [-8.001, -7.972, 8.772], [-3.197, -9.057, 8.806], [-4.794, -2.969, 9.117], [-1.599, -2.977, 9.118], [-6.398, -4.669, 9.361], [-3.205, -4.647, 9.43], [-3.182, -1.426, 10.232], [-6.394, -1.497, 10.294], [-7.677, -6.707, 10.728], [-5.108, -6.696, 10.719], [-3.181, -5.571, 11.868], [-6.387, -8.667, 12.1], [-6.363, -2.702, 12.479], [-1.697, -4.219, 13.502], [-4.679, -4.272, 13.505], [-1.719, -1.188, 13.425], [-4.673, -1.125, 13.51], [-8.085, -7.149, 13.44], [-4.727, -7.143, 13.453], [-3.218, -8.759, 14.859], [-6.41, -5.774, 14.945], [-3.187, -2.687, 15.093], [-4.785, -7.288, 16.45], [-4.787, -4.281, 16.406], [-1.623, -4.314, 16.41], [-1.598, -1.12, 16.457], [-4.791, -1.15, 16.498], [-8.063, -7.285, 16.413], [-6.447, -8.68, 17.972], [-3.259, -5.832, 17.955], [-6.376, -2.705, 17.825]]}}, {"contact_face": "(110)", "contact_strains_percent": [5.1, 5.1], "area_angstrom2": 58.1, "formula": "Au14B48Ga28P48", "electron_barrier_eV": 1.49, "hole_barrier_eV": 0.46, "interface_energy_J_per_m2": 1.41, "k_mesh": [4, 4, 1], "largest_force_eV_per_angstrom": 0.112, "relaxation_settled": true, "thickest_mixed_layer_angstrom": 0.0, "contact_atoms": 42, "contact_atoms_over_3.6_angstrom_from_the_semiconductors": 30, "structure_from_the_learned_potential": {"lattice_angstrom": [[6.409, 4.532, 0.0], [-6.409, 4.532, 0.0], [1.595, -2.164, 33.668]], "species": ["Ga", "Ga", "Ga", "Ga", "Au", "Au", "Au", "Au", "Ga", "Ga", "Ga", "Ga", "P", "P", "B", "B", "P", "P", "B", "B", "P", "P", "B", "B", "P", "P", "B", "B", "B", "P", "B", "P", "B", "P", "B", "P", "B", "P", "B", "P", "B", "P", "B", "P", "B", "P", "B", "P", "B", "P", "B", "P", "B", "P", "B", "P", "B", "P", "B", "P", "B", "P", "B", "P", "B", "P", "B", "P", "B", "P", "B", "P", "B", "P", "B", "P", "B", "P", "B", "P", "B", "P", "B", "P", "B", "P", "B", "P", "B", "P", "B", "P", "B", "B", "B", "P", "P", "P", "P", "B", "P", "B", "B", "B", "B", "P", "P", "P", "Ga", "Ga", "Ga", "Ga", "Au", "Au", "Au", "Au", "Ga", "Ga", "Ga", "Ga", "Ga", "Ga", "Au", "Au", "Ga", "Ga", "Ga", "Ga", "Au", "Au", "Ga", "Ga", "Ga", "Ga", "Au", "Au", "Ga", "Ga"], "cartesian_positions_angstrom": [[1.44, 3.56, -12.879], [1.438, 8.091, -12.874], [-1.43, 8.082, -12.836], [-1.427, 3.55, -12.831], [-0.023, 1.291, -12.714], [-0.024, 5.823, -12.715], [3.193, 4.023, -11.127], [-3.216, 4.024, -11.125], [1.743, 6.101, -10.801], [1.743, 1.57, -10.802], [-1.095, 0.779, -10.308], [-1.094, 5.311, -10.308], [-0.044, 7.999, -8.847], [-0.043, 3.467, -8.848], [1.579, 6.872, -8.813], [1.579, 2.34, -8.812], [3.242, 3.327, -8.806], [-3.167, 3.327, -8.805], [-1.554, 2.242, -8.763], [-1.554, 6.774, -8.763], [1.591, 5.673, -7.264], [1.59, 1.141, -7.263], [-3.194, 4.548, -7.241], [3.215, 4.548, -7.241], [-1.585, 5.664, -7.195], [-1.585, 1.132, -7.195], [-0.0, 0.0, -7.195], [0.0, 4.532, -7.195], [1.607, 6.791, -5.622], [0.007, 3.397, -5.608], [-1.602, 6.804, -5.6], [-3.208, 3.407, -5.624], [-1.603, 2.272, -5.6], [3.202, 3.406, -5.623], [1.606, 2.26, -5.622], [0.008, 7.929, -5.608], [-3.205, 4.532, -4.006], [1.602, 5.665, -4.006], [0.0, 0.0, -4.006], [-1.602, 5.665, -4.006], [0.0, 4.532, -4.006], [-1.602, 1.133, -4.006], [3.205, 4.532, -4.006], [1.602, 1.133, -4.006], [-1.602, 6.798, -2.403], [-3.205, 3.399, -2.403], [1.602, 2.266, -2.403], [0.0, 7.931, -2.403], [1.602, 6.798, -2.403], [0.0, 3.399, -2.403], [-1.602, 2.266, -2.403], [3.205, 3.399, -2.403], [-6.409, 4.532, -0.801], [-1.602, 5.665, -0.801], [3.205, 4.532, -0.801], [1.602, 1.133, -0.801], [-3.205, 4.532, -0.801], [1.602, 5.665, -0.801], [0.0, 4.532, -0.801], [-1.602, 1.133, -0.801], [1.602, 2.266, 0.801], [0.0, 7.931, 0.801], [-1.602, 2.266, 0.801], [3.205, 3.399, 0.801], [-1.602, 6.798, 0.801], [-3.205, 3.399, 0.801], [1.602, 6.798, 0.801], [0.0, 3.399, 0.801], [3.205, 4.532, 2.403], [1.602, 1.133, 2.403], [0.0, 4.532, 2.403], [-1.602, 1.133, 2.403], [0.0, 0.0, 2.403], [-1.602, 5.665, 2.403], [-3.205, 4.532, 2.403], [1.602, 5.665, 2.403], [-1.602, 2.266, 4.006], [3.205, 3.399, 4.006], [1.602, 6.798, 4.006], [0.0, 3.399, 4.006], [1.602, 2.266, 4.006], [0.0, 7.931, 4.006], [-1.602, 6.798, 4.006], [-3.205, 3.399, 4.006], [-0.0, 4.538, 5.603], [-1.605, 1.142, 5.619], [-3.21, 4.538, 5.603], [1.606, 5.661, 5.608], [3.209, 4.52, 5.62], [1.594, 1.128, 5.608], [-0.01, -0.012, 5.619], [-1.605, 5.667, 5.628], [1.603, 6.794, 7.197], [1.591, 2.261, 7.196], [-1.608, 2.323, 7.209], [0.02, 3.425, 7.218], [-3.235, 3.426, 7.219], [3.195, 3.367, 7.236], [-0.001, 7.899, 7.235], [-1.608, 6.762, 7.281], [4.799, 5.62, 8.727], [3.181, 4.565, 8.736], [0.008, 0.032, 8.734], [0.051, 4.532, 8.827], [-3.272, 4.534, 8.829], [1.635, 5.728, 8.848], [1.554, 1.197, 8.849], [-1.609, 5.545, 8.89], [-3.696, 3.03, 10.332], [0.464, 3.028, 10.332], [-0.072, 8.394, 10.76], [3.251, 3.866, 10.765], [-1.613, 1.606, 11.119], [-1.619, 6.401, 11.141], [-4.815, 3.641, 12.728], [1.58, 3.644, 12.729], [0.147, 5.873, 12.858], [-3.386, 5.874, 12.857], [3.013, 5.939, 12.885], [0.164, 1.408, 12.888], [3.293, 3.645, 14.815], [-3.119, 3.647, 14.817], [-1.615, 5.91, 14.883], [-1.614, 1.377, 14.868], [-0.119, 8.175, 14.818], [-0.116, 3.646, 14.822], [0.152, 5.927, 16.848], [0.138, 1.391, 16.846], [1.586, 3.662, 16.841], [-4.823, 3.662, 16.841], [3.032, 5.929, 16.83], [-3.392, 5.931, 16.832], [3.292, 3.652, 18.855], [-3.117, 3.65, 18.856], [-1.616, 5.908, 18.795], [-1.615, 1.376, 18.806], [-0.117, 8.175, 18.875], [-0.118, 3.642, 18.875]]}, "structure_relaxed_in_r2scan": {"lattice_angstrom": [[6.409, 4.532, 0.0], [-6.409, 4.532, 0.0], [1.573, -2.249, 33.612]], "species": ["Ga", "Ga", "Ga", "Ga", "Au", "Au", "Au", "Au", "Ga", "Ga", "Ga", "Ga", "P", "P", "B", "B", "P", "P", "B", "B", "P", "P", "B", "B", "P", "P", "B", "B", "B", "P", "B", "P", "B", "P", "B", "P", "B", "P", "B", "P", "B", "P", "B", "P", "B", "P", "B", "P", "B", "P", "B", "P", "B", "P", "B", "P", "B", "P", "B", "P", "B", "P", "B", "P", "B", "P", "B", "P", "B", "P", "B", "P", "B", "P", "B", "P", "B", "P", "B", "P", "B", "P", "B", "P", "B", "P", "B", "P", "B", "P", "B", "P", "B", "B", "B", "P", "P", "P", "P", "B", "P", "B", "B", "B", "B", "P", "P", "P", "Ga", "Ga", "Ga", "Ga", "Au", "Au", "Au", "Au", "Ga", "Ga", "Ga", "Ga", "Ga", "Ga", "Au", "Au", "Ga", "Ga", "Ga", "Ga", "Au", "Au", "Ga", "Ga", "Ga", "Ga", "Au", "Au", "Ga", "Ga"], "cartesian_positions_angstrom": [[1.396, 3.752, -12.883], [1.401, 8.281, -12.897], [-1.391, 8.282, -12.845], [-1.391, 3.749, -12.846], [-0.022, 1.513, -12.748], [-0.029, 6.042, -12.759], [3.174, 4.045, -11.108], [-3.241, 4.006, -11.11], [1.561, 6.064, -10.761], [1.56, 1.465, -10.74], [-1.11, 0.746, -10.308], [-1.119, 5.26, -10.312], [-0.045, 7.991, -8.838], [-0.045, 3.458, -8.838], [1.583, 6.869, -8.789], [1.582, 2.334, -8.796], [3.243, 3.318, -8.806], [-3.166, 3.317, -8.793], [-1.558, 2.232, -8.773], [-1.556, 6.76, -8.784], [1.591, 5.657, -7.24], [1.59, 1.128, -7.239], [-3.192, 4.545, -7.237], [3.216, 4.538, -7.239], [-1.588, 5.66, -7.187], [-1.589, 1.123, -7.185], [-0.001, -0.006, -7.187], [-0.001, 4.526, -7.189], [1.606, 6.791, -5.618], [0.005, 3.393, -5.603], [-1.602, 6.803, -5.599], [-3.206, 3.396, -5.62], [-1.603, 2.27, -5.599], [3.202, 3.396, -5.619], [1.605, 2.259, -5.617], [0.006, 7.924, -5.602], [-3.205, 4.532, -4.006], [1.602, 5.665, -4.006], [0.0, 0.0, -4.006], [-1.602, 5.665, -4.006], [0.0, 4.532, -4.006], [-1.602, 1.133, -4.006], [3.205, 4.532, -4.006], [1.602, 1.133, -4.006], [-1.602, 6.798, -2.403], [-3.205, 3.399, -2.403], [1.602, 2.266, -2.403], [0.0, 7.931, -2.403], [1.602, 6.798, -2.403], [0.0, 3.399, -2.403], [-1.602, 2.266, -2.403], [3.205, 3.399, -2.403], [-6.409, 4.532, -0.801], [-1.602, 5.665, -0.801], [3.205, 4.532, -0.801], [1.602, 1.133, -0.801], [-3.205, 4.532, -0.801], [1.602, 5.665, -0.801], [0.0, 4.532, -0.801], [-1.602, 1.133, -0.801], [1.602, 2.266, 0.801], [0.0, 7.931, 0.801], [-1.602, 2.266, 0.801], [3.205, 3.399, 0.801], [-1.602, 6.798, 0.801], [-3.205, 3.399, 0.801], [1.602, 6.798, 0.801], [0.0, 3.399, 0.801], [3.205, 4.532, 2.403], [1.602, 1.133, 2.403], [0.0, 4.532, 2.403], [-1.602, 1.133, 2.403], [0.0, 0.0, 2.403], [-1.602, 5.665, 2.403], [-3.205, 4.532, 2.403], [1.602, 5.665, 2.403], [-1.602, 2.266, 4.006], [3.205, 3.399, 4.006], [1.602, 6.798, 4.006], [0.0, 3.399, 4.006], [1.602, 2.266, 4.006], [0.0, 7.931, 4.006], [-1.602, 6.798, 4.006], [-3.205, 3.399, 4.006], [0.004, 4.541, 5.599], [-1.603, 1.136, 5.618], [-3.207, 4.541, 5.597], [1.607, 5.66, 5.603], [3.213, 4.522, 5.619], [1.598, 1.127, 5.602], [-0.01, -0.009, 5.618], [-1.602, 5.661, 5.63], [1.601, 6.799, 7.182], [1.602, 2.265, 7.182], [-1.604, 2.333, 7.2], [0.028, 3.42, 7.204], [-3.235, 3.422, 7.201], [3.207, 3.364, 7.235], [-0.005, 7.897, 7.233], [-1.603, 6.757, 7.284], [4.803, 5.645, 8.727], [3.19, 4.587, 8.732], [0.007, 0.057, 8.729], [0.071, 4.521, 8.832], [-3.277, 4.518, 8.83], [1.631, 5.729, 8.822], [1.57, 1.192, 8.822], [-1.603, 5.509, 8.894], [-3.795, 3.002, 10.299], [0.59, 2.993, 10.296], [-0.117, 8.421, 10.767], [3.304, 3.898, 10.775], [-1.604, 1.718, 11.099], [-1.612, 6.412, 11.116], [-4.828, 3.756, 12.729], [1.604, 3.76, 12.735], [0.193, 5.99, 12.863], [-3.416, 5.975, 12.859], [2.979, 6.032, 12.874], [0.218, 1.5, 12.879], [3.32, 3.703, 14.806], [-3.122, 3.663, 14.792], [-1.62, 5.92, 14.852], [-1.61, 1.439, 14.85], [-0.152, 8.237, 14.788], [-0.124, 3.677, 14.773], [0.164, 5.88, 16.812], [0.161, 1.359, 16.817], [1.579, 3.62, 16.806], [-4.84, 3.616, 16.808], [3.006, 5.903, 16.803], [-3.412, 5.894, 16.8], [3.313, 3.67, 18.789], [-3.098, 3.659, 18.801], [-1.63, 5.922, 18.766], [-1.625, 1.393, 18.765], [-0.134, 8.212, 18.816], [-0.139, 3.666, 18.818]]}}], "notes_on_the_results": {"notes": ["in cell 1 the two interfaces together are rich in the semiconductor's anions, as the search could choose among a face's endings and add atoms; a real contact with fewer to draw on could have another barrier", "the search could add or remove atoms at the chemical potentials given, as if from a reservoir, and the interface energy includes what that gained; had the two crystals been their only source, with pure elements left over, the same cells would give 1.60 J/m², or less if those elements reacted in turn"]}, "run_times": ["structure search with the learned potential PET-MAD, 2 runs (134 to 138 atoms): 625 to 1,025 s each on 16 vCPUs (AMD EPYC).", "r²SCAN relaxation in our DFT code, 2 runs (134 to 138 atoms): 58 to 107 s each on 16 vCPUs (AMD EPYC).", "r²SCAN single point in our DFT code (134 atoms): 230 s on 16 vCPUs (AMD EPYC).", "r²SCAN single point in our DFT code (138 atoms): 79 s on 16 vCPUs (AMD EPYC)."]}